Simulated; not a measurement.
{"property": "core-level binding energies and their shifts (XPS)", "surface": "bare cubic TaN(100), distorted", "species": "H2O (water), adsorbed whole. Its O is bonded to 1 Ta of the surface.", "series": ["Core levels after adsorption of the hydrides of C, N, O and F on bare cubic TaN(100), distorted, changing the element", "Core levels after adsorption of the hydrides of group 16 on bare cubic TaN(100), distorted, changing the element", "Core levels after adsorption of water and the alcohols, ROH, on bare cubic TaN(100), distorted, changing the group R", "Core levels after adsorption of OHx on bare cubic TaN(100), distorted, changing the number of H", "Core levels after adsorption of oxidants on bare cubic TaN(100), distorted, changing the oxidant", "Core levels after adsorption of H2O on the bare (100) faces of cubic nitrides and carbides, changing the compound"], "slab": "The slab was cut from the bulk crystal, with 3 atomic layers. The lowest is held at the bulk's places. The best arrangements from annealing with the learned potential PET-MAD-S were at most 0.01 eV lower in DFT. Here its cell has 48 Ta, 48 N, O and 2 H in all, on 1.54 nm², which makes 0.65 of the added species per nm². Real cubic TaN has vacancies. This perfect, thin slab distorts, which lifts one top N in four and lowers the energy by about 0.17 eV for each top Ta. That pattern is this cell's, not a measured one, and an adsorbate can change it. The clean face is metastable, as a rearranged form of a slab of 64 atoms lies about 0.9 eV lower in r²SCAN+rVV10.", "definition": "A binding energy is the energy that takes one electron out of that atom's core shell, with the other electrons relaxed and the nuclei held, as in the main line of an X-ray photoelectron spectrum (XPS). It counts from the Fermi level. For a shift from a gas, the clean face's work function is added. A shift is this line less the other, so that a positive one is a higher binding energy. Its initial-state part is the change in the depth of the shell's Kohn–Sham level without a hole, and its final-state part is the rest, which is negative where the hole is better screened. Satellites, multiplets and vibrations are left out.", "method": "Plane-wave PAW DFT in VASP 6.6.1, in r²SCAN, RPBE and PBEsol, all on that one structure, with a cutoff of 450 eV, real-space projectors, Gaussian smearing of 0.15 eV, a Γ-centred 3×3 mesh, and the Coulomb kernel cut off across the vacuum. The PAW files are Ta_pv, N_GW, O and H. Each energy is the difference of two self-consistent total energies, with and without the hole (ΔSCF). The hole is spherical and has no spin, and the rest of the core is frozen. The runs have no spin. The electron goes to the Fermi level. Our own classical correction, for a charge and its mirror image with the calculated dipole, takes out the repulsion of the hole's periodic images. Charges are Bader's, from critic2, and count the hole's own. They're only a rough guide to a shift, since a hole makes its atom's basin swell, and the border between two atoms of one element moves easily. So a species' gain of Bader electrons overstates what the hole draws from the slab, most of all where its atom is bonded to the surface. A bond here is a distance within about 0.4 Å of the sum of two covalent radii.", "scale": "The calculation gives only differences, so each functional is made to match one measured line of each element, which no shift depends on: O 1s at 539.9 eV in H2O gas (as given by Ozaki et al., 2016); Ta 4f7/2 at 21.6 eV from the Fermi level in tantalum (as given by the X-Ray Data Booklet); N 1s at 405.52 eV in NH3 gas (as given by Jana and Herbert, 2023).", "known_errors": "Our lab check was on faces of metals, clean and with atoms or small molecules. r²SCAN missed 19 measured shifts of the substrate's own top atoms by 0.07 eV on average, or 20% of their mean size (RPBE by 0.06 eV and PBEsol by 0.06 eV), and by 0.1 at most, and had the right sign in 15 of the 15 of 0.2 eV or more. It missed 34 binding energies by 0.20 eV on average, or 0.05% (RPBE by 0.26 eV and PBEsol by 0.27 eV), and by 0.7 at most. In a change of those from one species or surface to another it missed by 0.29 eV, or 23% of the changes' mean size. That met our own marks. It had no case like this one, with such a species on this sort of substrate, so these values' errors may be larger. The scale of Ta is set in a metallic crystal, and carries over to other materials less well. On such scales r²SCAN's binding energies of gases were off from measurements by -0.1 to +0.1 eV for Sn, -1.2 to -0.3 eV for Ti, -1.1 to -0.3 eV for Cr, +0.3 to +0.4 eV for Fe and +0.2 to +0.9 eV for Co (at most 0.3%), and no other element was tested. A distance between such a line and another element's has that error too, and shifts between like compounds should be surer. On the molecules by which we chose the PAW files, r²SCAN's shifts differed on average from those of all-electron PySCF, whose whole core relaxes, by 0.03 eV for O (2%; 8 molecules; 0.05 eV in the final-state part alone), 0.19 eV for Ta (6%; 3 molecules; 0.07 eV in the final-state part alone) and 0.04 eV for N (1%; 8 molecules; 0.02 eV in the final-state part alone). In tests on Al, Cu or Ru, a line moved by 0.02 eV on average and 0.07 at most with the holes twice as far apart, at the same coverage (6 holes, in PBEsol); by 0.01 eV on average and 0.02 at most with a finer k-mesh (6 holes, in PBEsol); by 0.04 eV on average and 0.14 at most with a cutoff of 600 eV and exact projectors (6 holes, in r²SCAN). At the top of a tall species the holes' distance moved one by 0.11 eV. No thicker slab of a metal was tested. No shift of a surface species from a free molecule was checked against measurements, and such a one also has the error of the face's vacuum level. The lines are for this coverage, and include the field of the species in the other cells. In three PBEsol tests outside metals, a quarter of the coverage moved a line by 0.14 to 0.37 eV, or 14 to 27% of the species' change to the vacuum level. A line also depends on its structure: bonds 0.02 Å shorter moved one molecule's Hf 4f by 0.22 eV.", "substrate": {"about": "Its own lines are of a hole in a supercell of 128 atoms of the bulk crystal, at the slab's calculated lattice. The scales' crystals have lattices of their own, so even a pure metal's line can differ a little from the one that sets its scale.", "doubt": "Ta's levels in the clean slab's middle lie 0.8 eV higher than the bulk's, from the Fermi level in r²SCAN. So the slab is probably too thin, or too distorted, and its lines and shifts may be off by as much.", "binding_energy_eV": {"Ta 4f7/2": {"r²SCAN": 24.02, "RPBE": 23.92, "PBEsol": 23.89}, "N 1s": {"r²SCAN": 398.42, "RPBE": 398.45, "PBEsol": 398.64}}, "clean_face's_work_function_eV": {"r²SCAN": 3.28, "RPBE": 3.18, "PBEsol": 3.49}, "work_function_with_the_species_in_r²SCAN_eV": 3.03}, "lines": [{"line": "O 1s", "atom": "O1", "which_is": "O in H2O, bonded to 2 H, and to Ta of the surface", "atoms_like_it_with_itself": 1, "bond_lengths_ang": {"H": [0.97, 0.98], "surface Ta": [2.26]}, "height_over_the_clean_face's_outermost_heavy_atom_ang": 1.6, "binding_energy_eV": {"r²SCAN": 534.62, "RPBE": 534.44, "PBEsol": 534.44}, "shifts": [{"from": "free H2O's O bonded to 2 H", "eV": {"r²SCAN": -2.0, "RPBE": -2.28, "PBEsol": -1.97}, "initial-state_part_in_r²SCAN_eV": 1.93, "final-state_part_in_r²SCAN_eV": -3.93}], "in_r²SCAN": {"bader_charge_without_and_with_the_hole_e": [-1.32, -1.02], "species'_gain_of_bader_electrons_with_the_hole": 0.73, "correction_for_the_hole's_images_already_included_eV": 0.0}}, {"line": "Ta 4f7/2", "atom": "Ta2", "which_is": "surface Ta bonded to 5 N, and to O of the species", "atoms_like_it_with_itself": 1, "bond_lengths_ang": {"N": [2.21, 2.24, 2.24, 2.26, 2.29], "species O": [2.26]}, "height_over_the_clean_face's_outermost_heavy_atom_ang": -0.7, "binding_energy_eV": {"r²SCAN": 23.92, "RPBE": 23.78, "PBEsol": 23.75}, "shifts": [{"from": "the substrate's own line", "eV": {"r²SCAN": -0.11, "RPBE": -0.14, "PBEsol": -0.14}, "initial-state_part_in_r²SCAN_eV": -0.24, "final-state_part_in_r²SCAN_eV": 0.13}], "in_r²SCAN": {"bader_charge_without_and_with_the_hole_e": [1.83, 1.32], "correction_for_the_hole's_images_already_included_eV": 0.0}}], "agreement_of_the_functionals": {"shifts_whose_sign_they_agree_on": 2, "shifts_whose_sign_they_disagree_on": 0, "their_mean_span": "0.17 eV, or 16% of the shifts' mean size"}, "clean_face's_top_atoms'_binding_energies_in_r²SCAN_eV": ["Ta bonded to 5 N, 0.7 Å deep: 23.85"], "structure": {"about": "In Å, with z along the outward normal. The atoms with lines are numbered, and the rest of the species and the slab's nearest atoms follow.", "cell_ang": [[12.409, 0.0, 0.0], [0.0, 12.409, 0.0], [0.0, 0.0, 17.0]], "atoms": ["O1 0.00 0.00 0.00", "Ta2 0.10 0.07 -2.25", "H 0.31 -0.86 0.31", "H 0.72 0.63 0.18", "N 1.58 1.59 -1.53", "N -0.02 0.21 -4.45", "N 1.61 -1.55 -1.97", "N -1.58 1.58 -2.16", "N -1.52 -1.55 -2.16", "Ta 2.98 0.14 -2.27", "Ta 1.41 -1.53 -4.31", "Ta 0.15 3.02 -2.29", "Ta 1.64 1.56 -4.28", "Ta -1.32 -1.53 -4.35", "Ta -1.75 1.56 -4.36", "Ta 0.13 -3.19 -2.29", "Ta -3.22 -0.06 -2.30", "N -0.04 2.93 -4.41"]}, "run_times": ["the ground state of a slab in VASP, in PBEsol and then RPBE and then r²SCAN (99 atoms): 1,922 s on 16 vCPUs (AMD EPYC).", "a core hole of a slab in VASP, in PBEsol and then RPBE and then r²SCAN, 2 runs (99 atoms): 2,106 to 2,291 s each on 16 vCPUs (AMD EPYC, Intel Xeon)."]}